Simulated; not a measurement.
{"reaction": "WCl5(C2H4) → WCl5 + C2H4", "what": "Loss of C2H4 from pentachloro(ethylene)tungsten as a neutral molecule, in the gas", "ligands": {"C2H4": "ethylene"}, "about": "Each species is calculated as one uncharged molecule in vacuum, in its lowest form found, whatever its form in a real solid, liquid or vapour. Molecules are chosen to fill series, and some have never been made.", "series": ["Loss of C2H4 from MCl5(C2H4) as a neutral molecule, in the gas", "Loss of L from WCl5L as a neutral molecule, in the gas"], "method": {"program": "The DFT code, in Gaussian basis sets, with all electrons and scalar relativity (X2C).", "structures": "Shapes, conformers and spins were searched with the learned potential OrbMol-v2. The lowest few of each spin were then relaxed in PBE0-D3(BJ), which also gave the harmonic vibrations. That used x2c-TZVPPall on C and H, and the energies' basis on other atoms.", "energies": "Single points on those structures, each with a search for lower electronic states, in x2c-TZVPPall (quadruple zeta from K on) with added diffuse functions, and with no counterpoise correction. Open shells are unrestricted, and so is a singlet where that lowers it. Each species has the spin that is lowest in ωB97M-V, which is the main method. ωB97M(2) is a double hybrid. Its second-order term can fail badly for a partly filled d shell, above all in the first row.", "CCSD(T)": "On restricted Hartree–Fock orbitals, in x2c-TZVPPall, plus MP2's change on going to x2c-QZVPPall with added diffuse functions. Hf to Hg instead have cc-pwCVTZ-PP and cc-pwCVQZ-PP, with core potentials. The valence is correlated, with any shells just under it, and the rest is frozen. It isn't extrapolated to a complete basis.", "thermal_terms": "An ideal gas at 1 bar, of rigid rotors with PBE0-D3(BJ)'s unscaled harmonic vibrations. The entropy of modes under about 100 cm⁻¹ is damped by Grimme's formula. Only one conformer counts, so entropies and free energies of floppy molecules are rough. All the methods share these terms, and the spin–orbit shift.", "charges_and_bond_orders": "Intrinsic charges and spin populations come from the DFT code's own form of intrinsic atomic orbitals, and bond orders are Wiberg–Mayer indices in similar orbitals.", "spin_orbit_coupling": "Its shift is that of self-consistent two-component PBE0, in a triple-zeta basis with spin–orbit core potentials on heavy atoms. A light degenerate radical has its first-order lowering instead, and a free F, Cl or Br atom has its hydride's shift plus that lowering (an atom's from the DFT code's built-in PBE atom)."}, "check_against_measurements": "On 25 measured binding enthalpies of neutral ligands (mostly CO on transition metals, and amines and ethers on group 13), ωB97M-V is off by a mean of 13 kJ/mol (12%), and misses the marks that were set beforehand. Its changes between like molecules are 52% off, and 23 of the 27 clear ones have the right sign. The other methods' mean errors are PBE0-D3(BJ) 14% (a miss), r²SCAN-D4 17% (a miss), ωB97M(2) 27% (a miss), CCSD(T) 9.9% on 18. CCSD(T)'s leaves out 2 cases with a free Cu atom or opposed spins, withheld by a rule made after this check showed that such values can be far off.", "check_of_the_search": "Of 139 random reactions that were searched again, with 2.5 times the effort and other random starts, 0 of 263 species and 2 of 32 saddles came out over 4 kJ/mol lower. The largest fall in a barrier was 41 kJ/mol (13%). The reaction enthalpies moved by a mean of 0.1 kJ/mol (0.04%). That leaves out 1 whose repeat hadn't ended.", "doubts": ["WCl5 has a degenerate ground state, whose spin–orbit lowering (about 13 kJ/mol to first order) is treated only roughly, and may be missed in part or wholly. Every method shares that error."], "products_less_reactants": {"enthalpy_at_298_K_kJ_per_mol": {"ωB97M-V": 30.1, "PBE0-D3(BJ)": 33.4, "r²SCAN-D4": 32.4, "ωB97M(2)": 36.6, "CCSD(T)": 29.4}, "agreement": "The 5 values agree on its sign. They span 7 kJ/mol, or 24% of ωB97M-V's.", "its_parts_kJ_per_mol": {"ωB97M-V electronic energy": 43.0, "spin–orbit shift": -5.6, "PBE0-D3(BJ) zero-point energy": -9.6, "heating to 298 K": 2.3}, "PBE0-D3(BJ)_entropy_at_298_K_J_per_mol_K": 159, "ωB97M-V_Gibbs_energy_at_1_bar_kJ_per_mol": {"298 K": -17, "500 K": -48, "700 K": -77}, "D3(BJ)_dispersion's_part_of_PBE0's_value_kJ_per_mol": 21.0}, "the_broken_bond_in_PBE0-D3(BJ)": {"ligand": "C2H4", "binds": "by 2 of its 2 possible donor atoms", "distances_Å": {"W–C": [2.638, 2.638]}, "sum_of_those_bonds'_orders": 0.41, "ligand's_intrinsic_charge_e": 0.12, "ligand's_Bader_charge_e": 0.11, "electronic_energy_to_part_the_unrelaxed_fragments_kJ_per_mol": 96, "their_relaxation_afterwards_kJ_per_mol": {"the rest": -46, "the ligand": -3}}, "ceilings_on_the_rate": {"method": "A rough ceiling, as no path was searched: the equilibrium constant, times the rate at which the two products would rejoin if every collision of hard spheres 5 Å across did so, and at most kT/h. A barrier to rejoining, a change of spin or the need to line up makes the real rate lower, perhaps by powers of ten. It's the forward rate alone, in the high-pressure limit, so a small molecule at a reactor's pressure can be far slower, and a surface far faster. The rates aren't checked against measurements, and an error of 10 kJ/mol changes one 8-fold at 300 °C. The methods share their entropies, whose error can be tenfold too, and isn't in the spread.", "200 °C": "In every method it's at the cap that kT/h sets, 10^13.0 per s, so the energies don't limit it.", "300 °C": "In every method it's at the cap that kT/h sets, 10^13.1 per s, so the energies don't limit it.", "400 °C": "In every method it's at the cap that kT/h sets, 10^13.1 per s, so the energies don't limit it."}, "species": [{"species": "WCl5(C2H4)", "name": "pentachloro(ethylene)tungsten", "formula": "C2H4Cl5W", "spin": "doublet", "⟨S²⟩_in_ωB97M-V": 0.755, "starts_relaxed": {"by the learned potential": 40, "by DFT, until clearly higher": 2}, "in_PBE0-D3(BJ)": {"bonds_to_the_centre": [{"ligand": "Cl", "count": 2, "distances_Å": {"W–Cl": 2.322}, "bond_order": 0.84, "relaxed_force_constant_N_per_m": 202, "ligand's_intrinsic_charge_e": -0.33}, {"ligand": "Cl", "count": 1, "distances_Å": {"W–Cl": 2.249}, "bond_order": 1.04, "relaxed_force_constant_N_per_m": 261, "ligand's_intrinsic_charge_e": -0.21}, {"ligand": "Cl", "count": 2, "distances_Å": {"W–Cl": 2.272}, "bond_order": 0.96, "relaxed_force_constant_N_per_m": 231, "ligand's_intrinsic_charge_e": -0.25}, {"ligand": "C2H4", "count": 1, "binds": "by 2 of its 2 possible donor atoms", "distances_Å": {"W–C": [2.638, 2.638]}, "sum_of_those_bonds'_orders": 0.41, "ligand's_intrinsic_charge_e": 0.12}], "angles_degrees": {"C2H4–W–Cl": [80, 91, 180], "Cl–W–Cl": [89, 90, 100, 160, 178]}, "centre's_charge_e": {"intrinsic": 1.26, "Bader": 2.32}, "centre's_intrinsic_spin_population": 0.81, "dipole_moment_D": 3.42, "highest_filled_level_eV": -6.98, "orbital_gap_eV": 2.58, "zero_point_energy_kJ_per_mol": 160.7, "entropy_at_298_K_J_per_mol_K": 467, "strongest_harmonic_infrared_bands_[cm⁻¹,km/mol]": [[298, 20], [353, 124], [376, 195], [405, 32], [1039, 78]], "atoms_Å": "W 0.000 0.000 0.000; Cl 2.046 0.829 -0.720; Cl -0.791 0.264 -2.088; Cl -2.078 -0.817 0.636; Cl -0.521 2.029 0.880; Cl 0.799 -2.122 -0.146; C 1.496 -0.059 2.172; C 0.299 -0.537 2.565; H 1.744 0.990 2.265; H 2.287 -0.720 1.843; H -0.456 0.112 2.988; H 0.087 -1.598 2.566"}}, {"species": "WCl5", "name": "tungsten pentachloride", "formula": "Cl5W", "spin": "doublet", "⟨S²⟩_in_ωB97M-V": 0.755, "starts_relaxed": {"by the learned potential": 16, "by DFT, until clearly higher": 6}, "in_PBE0-D3(BJ)": {"bonds_to_the_centre": [{"ligand": "Cl", "count": 2, "distances_Å": {"W–Cl": 2.3}, "bond_order": 0.88, "relaxed_force_constant_N_per_m": 226, "ligand's_intrinsic_charge_e": -0.32}, {"ligand": "Cl", "count": 2, "distances_Å": {"W–Cl": 2.233}, "bond_order": 1.04, "relaxed_force_constant_N_per_m": 250, "ligand's_intrinsic_charge_e": -0.21}, {"ligand": "Cl", "count": 1, "distances_Å": {"W–Cl": 2.219}, "bond_order": 1.07, "relaxed_force_constant_N_per_m": 264, "ligand's_intrinsic_charge_e": -0.18}], "angles_degrees": {"Cl–W–Cl": [89, 91, 116, 122, 177]}, "centre's_charge_e": {"intrinsic": 1.24, "Bader": 2.3}, "centre's_intrinsic_spin_population": 0.86, "dipole_moment_D": 0.67, "highest_filled_level_eV": -6.97, "orbital_gap_eV": 2.32, "zero_point_energy_kJ_per_mol": 17.0, "entropy_at_298_K_J_per_mol_K": 407, "strongest_harmonic_infrared_bands_[cm⁻¹,km/mol]": [[120, 22], [369, 156], [397, 149], [417, 9], [426, 81]], "atoms_Å": "W 0.000 0.000 0.000; Cl 0.737 0.326 -2.154; Cl -2.106 0.159 -0.725; Cl -0.787 -0.233 2.148; Cl 1.057 -1.947 0.122; Cl 0.979 1.917 0.596"}}, {"species": "C2H4", "name": "ethylene", "formula": "C2H4", "smiles": "C=C", "spin": "singlet"}], "run_times": ["search over shapes, conformers and spins, with the learned potential OrbMol-v2, 3 runs (6 to 12 atoms): 14 to 65 s each on 4 vCPUs (AMD EPYC, Intel Xeon).", "PBE0-D3(BJ) relaxations and vibrations, in the DFT code (12 atoms): 1,465 s on 8 vCPUs (AMD EPYC).", "single points in four functionals, with PBE0's charges and bond orders, in the DFT code (12 atoms): 406 s on 8 vCPUs (AMD EPYC).", "PBE0-D3(BJ) relaxations and vibrations, in the DFT code, 2 runs (6 atoms): 10 to 1,772 s each on 4 vCPUs (AMD EPYC).", "single points in four functionals, with PBE0's charges and bond orders, in the DFT code, 2 runs (6 atoms): 17 to 186 s each on 4 vCPUs (AMD EPYC).", "PBE0 single points without and with spin–orbit coupling, in the DFT code (12 atoms): 172 s on 8 vCPUs (AMD EPYC).", "CCSD(T) in a triple-zeta basis, and MP2 in a quadruple-zeta one, in the DFT code, in which at least one calculation stopped for want of memory (12 atoms): 464 s on 16 vCPUs (AMD EPYC).", "CCSD(T) in a triple-zeta basis, and MP2 in a quadruple-zeta one, in the DFT code, in which at least one calculation stopped for want of memory (12 atoms): 1,224 s on 32 vCPUs (AMD EPYC).", "CCSD(T) in a triple-zeta basis, and MP2 in a quadruple-zeta one, in the DFT code (12 atoms): 3,874 s on 60 vCPUs (Intel Xeon).", "PBE0 single points without and with spin–orbit coupling, in the DFT code, 2 runs (6 atoms): 3 to 89 s each on 4 vCPUs (AMD EPYC).", "CCSD(T) in a triple-zeta basis, and MP2 in a quadruple-zeta one, in the DFT code (6 atoms): 639 s on 16 vCPUs (AMD EPYC).", "CCSD(T) in a triple-zeta basis, and MP2 in a quadruple-zeta one, in the DFT code (6 atoms): 5 s on 4 vCPUs (AMD EPYC).", "PBE0-D3(BJ) single points of the two unrelaxed fragments, in the DFT code (6 atoms): 44 s on 4 vCPUs (AMD EPYC)."]}